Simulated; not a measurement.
{"material": "amorphous SiO₂/largely crystalline HfO₂ with an oxide layer of 50% Ge and 50% Y", "family": "dipole layers between amorphous silica and largely crystalline hafnia", "design": {"dopant": "Y", "codopant": "Ge", "share": 50}, "added_cations_1e14_per_cm2": {"Ge": 3.63, "Y": 3.63}, "method": "Learned potentials made this structure. NEP89 quenched the two films, and PET-MAD relaxed them, and then, with every mass set to 25 u, melted the middle of the stack at 5000 K, held it at 3200 K for 4.5 ps, cooled it to 1400 K in 9 ps and then to 100 K, and relaxed it. r²SCAN at 500 eV (PAW, Γ point, dipole correction) then relaxed it for up to 12 steps, towards 0.12 eV/Å. Atoms tagged 0 stayed where the potentials put them, and those tagged 2 moved as one body. The undoped stacks' and crystalline oxides' values were calculated beforehand in the DFT code, with the same PAW files. A threshold shift is the vacuum step of a blank, which is the same stack with a layer of HfO₂, less this stack's.", "check_against_measurements": "This method missed its check: for six elements, differences between mean shifts were 0.32 V off, where 0.25 was allowed and predicting no change gives 0.44. That supports a large change's direction, and not its size. The other quantities are unchecked. No measured shift was compared for Ge. Measured with Y alone, in other stacks: −0.14 V for 0.1 nm of its oxide, and −0.22 V for 0.7 nm (Zheng et al., IEEE Transactions on Electron Devices, 2022).", "limits": "There is no silicon channel, gate metal or fixed charge, and the layer was put at the interface by hand. The potentials have no explicit long-range electrostatics. PET-MAD's energies favour large dipoles more than r²SCAN's do, so it probably exaggerates differences between layers. The slab's free faces can set its gap. The melt's height is fixed by an assumed volume for each oxide, which the added thickness mostly repeats.", "note": "This is one small glass. Its step scatters from glass to glass by 0.6 to 1.2 V, depending on the layer, so only the mean of many is a prediction. A state's shares are as the DFT code divides it among the atoms, and another division would give other shares.", "zero_of_the_shifts": "The blank only adds HfO₂ to HfO₂, which should shift nothing, yet its vacuum step lies 0.26 ± 0.05 V from that of the stack with no layer, for an unknown cause. So the zero of these shifts is unsure by about that much, and those from the blank were mostly more negative than the measured ones. This layer's mean shift is negative from the blank and positive from the stack with no layer, so the calculation doesn't show which way it moves a threshold.", "threshold_shift_of_all_cells_V": {"mean": -0.162, "standard_error": 0.073, "cells": 127, "mean_from_the_stack_with_no_layer": 0.098}, "r2SCAN": {"vacuum_step_hafnia_less_silica_eV": -2.182, "slab_gap_eV": 3.816, "highest_filled_state_shares": {"O": 0.95, "Si": 0.03, "Hf": 0.0, "Ge": 0.0, "Y": 0.02}, "lowest_empty_state_shares": {"O": 0.39, "Si": 0.0, "Hf": 0.61, "Ge": 0.0, "Y": 0.0}, "threshold_shift_V": 0.487, "largest_force_left_eV_per_angstrom": 0.084, "dopants": {"Ge": {"effective_coordination_number": 4.16, "oxygen_bond_angstrom": 1.769, "share_of_its_oxygens_on_Si": 0.2, "share_of_its_oxygens_on_Hf": 0.53}, "Y": {"effective_coordination_number": 4.92, "oxygen_bond_angstrom": 2.263, "share_of_its_oxygens_on_Si": 0.29, "share_of_its_oxygens_on_Hf": 0.53}}, "Si_O_Si_bridges": 44, "oxygens_on_one_Si": 8, "O_O_bonds": 0}, "structure_from_the_learned_potentials": {"cell_angstrom": [10.5, 10.5, 29.0], "elements": "O O O O O Si Si O O O O O O O Si O O Si O O O Si Si Si Si O O Si O O O Si O Si O O O O O O O Si O O O Si O Si O O Si Si O O Si O Si O O Si Si O O O Si O Si O O Si O Si O O O O Hf Hf O Hf Hf O O O O O O O O Hf O O Hf Hf O Hf O Hf Hf O O O Hf O Hf Hf O Hf O Hf O O O O Hf O Hf Hf O Hf O Hf O Hf O O O O O O O O O O O O O O O Hf Hf Hf O O O Ge O Y Y O Ge O O Y O Ge O O Ge O O O Y O O O", "tags": "0001000011000001111000010111010011111001001001101011111011010011100111102112122122111112222121222111112112221121221212221112111222121122212121121111111111111111111111", "positions_angstrom": [[8.595, 2.858, 5.095], [7.49, 2.323, 7.406], [4.572, 2.184, 7.69], [5.338, 6.165, 10.965], [8.938, 7.068, 8.347], [7.246, 3.088, 5.997], [4.482, 1.883, 6.101], [7.182, 4.684, 6.279], [7.497, 3.318, 11.454], [3.909, 0.722, 9.616], [0.291, 10.341, 7.76], [3.583, 8.041, 5.644], [9.866, 8.601, 6.054], [5.073, 6.066, 6.208], [10.054, 2.414, 5.698], [9.926, 4.417, 11.48], [1.695, 5.592, 12.047], [4.956, 1.924, 9.277], [4.982, 3.406, 9.979], [5.875, 2.416, 5.417], [7.478, 7.368, 6.245], [3.532, 6.531, 6.248], [8.811, 2.454, 8.328], [5.582, 7.801, 10.922], [6.568, 6.095, 6.782], [8.753, 3.776, 9.206], [2.074, 9.594, 10.331], [4.322, 2.798, 13.107], [2.935, 6.519, 7.768], [3.301, 5.17, 9.918], [10.207, 0.818, 5.36], [3.209, 9.513, 6.231], [6.44, 6.053, 16.431], [0.743, 9.857, 11.208], [0.722, 0.934, 11.844], [1.59, 3.224, 10.879], [8.997, 1.159, 9.236], [2.65, 5.409, 5.434], [6.499, 6.269, 8.403], [6.326, 1.359, 10.024], [4.184, 0.282, 5.856], [2.167, 3.931, 5.975], [0.915, 5.458, 9.478], [8.343, 9.506, 7.872], [10.048, 2.59, 7.308], [7.681, 6.818, 9.381], [5.677, 1.976, 12.659], [9.527, 10.202, 8.77], [8.034, 5.803, 10.558], [0.786, 3.398, 5.271], [4.552, 4.753, 10.811], [1.558, 2.282, 12.21], [10.013, 9.563, 10.148], [4.446, 8.596, 10.068], [0.915, 4.72, 10.925], [2.064, 4.099, 7.609], [3.411, 9.676, 9.431], [4.287, 4.223, 12.328], [1.741, 9.798, 5.636], [8.53, 4.294, 10.713], [8.673, 8.107, 7.078], [3.147, 9.31, 7.833], [0.38, 8.995, 12.47], [5.72, 8.366, 12.416], [6.213, 8.275, 13.983], [3.262, 2.797, 5.57], [2.335, 5.307, 8.68], [7.007, 8.07, 10.151], [7.844, 0.8, 12.305], [6.908, 1.789, 11.497], [7.038, 9.646, 14.365], [0.245, 10.005, 6.17], [3.901, 2.706, 23.838], [5.063, 2.504, 20.247], [3.995, 5.534, 17.366], [1.46, 2.705, 23.898], [9.052, 1.124, 19.676], [2.609, 4.454, 23.473], [9.109, 7.954, 21.884], [1.285, 9.473, 18.349], [0.02, 6.204, 22.374], [9.15, 9.709, 23.834], [4.432, 2.913, 14.729], [9.018, 1.28, 14.78], [2.338, 9.218, 16.835], [4.75, 6.225, 20.128], [9.968, 4.386, 18.167], [9.149, 2.709, 23.837], [6.708, 2.706, 23.891], [2.608, 0.954, 23.472], [6.389, 0.957, 22.073], [5.945, 4.369, 18.711], [7.855, 4.456, 23.465], [3.957, 4.236, 19.55], [1.459, 9.703, 23.897], [0.022, 2.706, 22.368], [9.112, 0.963, 21.88], [1.132, 2.828, 18.596], [3.548, 1.012, 19.687], [9.956, 9.766, 20.119], [0.02, 5.93, 14.131], [9.945, 1.595, 17.976], [2.608, 7.953, 23.474], [5.129, 9.626, 20.265], [0.705, 6.11, 18.277], [5.27, 6.207, 22.364], [6.385, 4.457, 22.074], [7.856, 7.955, 23.466], [1.902, 0.959, 18.424], [6.183, 2.329, 18.33], [3.861, 0.957, 21.886], [7.154, 2.258, 16.637], [6.709, 6.207, 23.89], [3.902, 9.709, 23.844], [8.95, 7.901, 19.731], [3.86, 7.96, 21.887], [3.714, 8.028, 19.847], [7.858, 0.957, 23.464], [1.137, 0.955, 22.082], [0.024, 9.704, 22.367], [10.219, 6.225, 20.204], [8.829, 4.449, 19.825], [2.112, 7.474, 18.895], [5.271, 2.706, 22.365], [7.217, 8.343, 18.701], [1.494, 3.318, 16.602], [10.293, 2.774, 20.273], [1.135, 4.457, 22.087], [1.461, 6.204, 23.905], [3.904, 6.207, 23.841], [2.563, 2.706, 20.107], [6.709, 9.707, 23.892], [4.05, 2.872, 17.885], [2.553, 9.704, 19.994], [9.106, 4.462, 21.882], [3.857, 4.46, 21.884], [9.15, 6.206, 23.845], [7.786, 2.789, 19.626], [1.137, 7.951, 22.085], [3.362, 3.928, 16.225], [5.27, 9.707, 22.368], [6.069, 6.331, 18.284], [1.27, 6.646, 16.428], [6.386, 7.957, 22.075], [4.977, 0.507, 18.114], [10.395, 7.14, 15.415], [4.918, 8.101, 14.893], [3.451, 7.471, 16.245], [9.271, 9.947, 13.582], [4.845, 8.16, 18.121], [7.728, 5.837, 15.278], [3.078, 1.874, 12.629], [7.306, 0.444, 18.952], [6.886, 1.344, 14.592], [2.019, 4.769, 18.956], [1.429, 5.016, 13.674], [1.044, 3.243, 13.482], [2.785, 5.253, 14.744], [6.038, 9.675, 18.704], [7.774, 6.123, 19.498], [7.329, 7.036, 14.042], [10.208, 8.018, 18.237], [9.399, 2.872, 16.09], [9.062, 6.418, 16.318], [10.144, 8.788, 15.181], [8.106, 4.206, 14.889]]}, "structure_after_r2SCAN": {"cell_angstrom": [10.5, 10.5, 29.0], "elements": "O O O O O Si Si O O O O O O O Si O O Si O O O Si Si Si Si O O Si O O O Si O Si O O O O O O O Si O O O Si O Si O O Si Si O O Si O Si O O Si Si O O O Si O Si O O Si O Si O O O O Hf Hf O Hf Hf O O O O O O O O Hf O O Hf Hf O Hf O Hf Hf O O O Hf O Hf Hf O Hf O Hf O O O O Hf O Hf Hf O Hf O Hf O Hf O O O O O O O O O O O O O O O Hf Hf Hf O O O Ge O Y Y O Ge O O Y O Ge O O Ge O O O Y O O O", "tags": "0001000011000001111000010111010011111001001001101011111011010011100111102112122122111112222121222111112112221121221212221112111222121122212121121111111111111111111111", "positions_angstrom": [[8.595, 2.858, 5.095], [7.49, 2.323, 7.406], [4.572, 2.184, 7.69], [5.342, 6.043, 10.92], [8.938, 7.068, 8.347], [7.246, 3.088, 5.997], [4.482, 1.883, 6.101], [7.182, 4.684, 6.279], [7.543, 3.163, 11.41], [3.881, 0.652, 9.614], [0.291, 10.341, 7.76], [3.583, 8.041, 5.644], [9.866, 8.601, 6.054], [5.073, 6.066, 6.208], [10.054, 2.414, 5.698], [9.924, 4.329, 11.43], [1.664, 5.453, 12.048], [4.932, 1.847, 9.26], [4.959, 3.311, 9.995], [5.875, 2.416, 5.417], [7.478, 7.368, 6.245], [3.532, 6.531, 6.248], [8.811, 2.454, 8.328], [5.531, 7.682, 10.883], [6.568, 6.095, 6.782], [8.732, 3.794, 9.165], [2.067, 9.425, 10.328], [4.255, 2.632, 12.982], [2.935, 6.519, 7.768], [3.277, 5.101, 9.923], [10.207, 0.818, 5.36], [3.209, 9.513, 6.231], [6.013, 5.4, 16.261], [0.712, 9.74, 11.158], [0.704, 0.84, 11.598], [1.552, 3.166, 10.715], [9.016, 1.162, 9.252], [2.65, 5.409, 5.434], [6.499, 6.269, 8.403], [6.319, 1.27, 9.959], [4.184, 0.282, 5.856], [2.167, 3.931, 5.975], [0.908, 5.49, 9.461], [8.343, 9.506, 7.872], [10.048, 2.59, 7.308], [7.692, 6.78, 9.39], [5.641, 1.866, 12.566], [9.527, 10.202, 8.77], [8.02, 5.742, 10.568], [0.786, 3.398, 5.271], [4.524, 4.657, 10.806], [1.548, 2.141, 11.98], [9.982, 9.455, 10.103], [4.452, 8.5, 9.993], [0.896, 4.662, 10.853], [2.064, 4.099, 7.609], [3.394, 9.601, 9.428], [4.257, 4.123, 12.33], [1.741, 9.798, 5.636], [8.51, 4.225, 10.694], [8.673, 8.107, 7.078], [3.147, 9.31, 7.833], [0.341, 8.946, 12.47], [5.511, 8.174, 12.406], [5.976, 7.925, 13.959], [3.262, 2.797, 5.57], [2.335, 5.307, 8.68], [7.0, 7.996, 10.214], [7.732, 0.58, 12.266], [6.901, 1.655, 11.442], [6.84, 9.268, 14.338], [0.245, 10.005, 6.17], [3.465, 2.024, 23.695], [4.657, 1.828, 20.101], [3.617, 4.964, 17.294], [1.024, 2.023, 23.756], [8.654, 0.457, 19.501], [2.173, 3.772, 23.33], [8.673, 7.272, 21.741], [0.863, 8.801, 18.215], [-0.416, 5.522, 22.231], [8.714, 9.027, 23.691], [4.204, 2.588, 14.61], [8.824, 0.859, 14.751], [1.935, 8.52, 16.729], [4.342, 5.562, 20.005], [9.574, 3.722, 18.045], [8.713, 2.027, 23.694], [6.272, 2.025, 23.748], [2.172, 0.272, 23.329], [5.953, 0.275, 21.93], [5.555, 3.716, 18.604], [7.419, 3.774, 23.322], [3.567, 3.577, 19.439], [1.023, 9.021, 23.754], [-0.414, 2.024, 22.225], [8.676, 0.281, 21.738], [0.755, 2.147, 18.448], [3.145, 0.328, 19.551], [9.54, 9.092, 19.97], [-0.247, 5.469, 13.989], [9.561, 0.964, 17.835], [2.172, 7.271, 23.331], [4.719, 8.97, 20.126], [0.337, 5.438, 18.182], [4.834, 5.525, 22.221], [5.948, 3.775, 21.932], [7.42, 7.273, 23.323], [1.52, 0.287, 18.263], [5.79, 1.685, 18.182], [3.425, 0.275, 21.744], [6.848, 1.778, 16.552], [6.272, 5.525, 23.747], [3.466, 9.027, 23.701], [8.532, 7.221, 19.581], [3.424, 7.278, 21.744], [3.303, 7.36, 19.704], [7.422, 0.275, 23.321], [0.701, 0.273, 21.94], [-0.412, 9.022, 22.224], [9.794, 5.545, 20.073], [8.411, 3.773, 19.686], [1.644, 6.823, 18.872], [4.835, 2.024, 22.222], [6.788, 7.662, 18.592], [1.127, 2.785, 16.479], [9.899, 2.098, 20.133], [0.699, 3.775, 21.944], [1.025, 5.522, 23.762], [3.468, 5.525, 23.698], [2.17, 2.023, 19.957], [6.273, 9.025, 23.749], [3.683, 2.272, 17.706], [2.149, 9.042, 19.851], [8.67, 3.78, 21.739], [3.421, 3.778, 21.741], [8.714, 5.524, 23.703], [7.383, 2.106, 19.5], [0.701, 7.269, 21.942], [3.019, 3.393, 16.122], [4.834, 9.025, 22.226], [5.653, 5.667, 18.129], [0.854, 6.024, 16.36], [5.95, 7.275, 21.932], [4.57, -0.132, 17.984], [9.984, 6.553, 15.359], [4.691, 7.711, 14.879], [3.131, 6.881, 16.027], [9.082, 9.561, 13.563], [4.434, 7.522, 17.986], [7.274, 5.247, 15.07], [3.077, 1.732, 12.34], [6.908, -0.233, 18.767], [6.692, 1.012, 14.458], [1.651, 4.102, 18.85], [1.266, 4.727, 13.584], [1.031, 2.973, 13.322], [2.566, 4.921, 14.734], [5.621, 9.011, 18.555], [7.379, 5.439, 19.317], [6.991, 6.587, 13.951], [9.766, 7.337, 18.08], [9.087, 2.499, 15.992], [8.665, 5.66, 16.125], [9.715, 8.195, 15.112], [7.635, 3.609, 14.638]]}, "run_times": ["melt and quench of 2 cells with the learned potential PET-MAD, 64 runs (166 atoms): 2,985 to 5,822 s each on 4 vCPUs (AMD EPYC, Intel Xeon).", "r²SCAN relaxation, 128 runs (166 atoms): 103 to 894 s each on 16 vCPUs (AMD EPYC, Intel Xeon).", "HSE06 single point, 4 runs (166 atoms): 470 to 863 s each on 16 vCPUs (AMD EPYC, Intel Xeon)."]}